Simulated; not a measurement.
{"formula": "BaSn4", "space_group": "I4/mmm", "property": "orbital make-up of the electronic states", "method": {"name": "r²SCAN, with Löwdin's projections of the states", "program": "our DFT code", "known_error": "In our tests on 61 crystals, our DFT code and VASP agreed within 0.05 eV on a centre and 1 point on a share nine times in ten, but another choice of orbitals often changes a share by 10 to 60% of itself, and typically moves a centre by 0.1 eV, or by 0.3 for an early metal's d and 0.7 for a metal's p."}, "notes": ["Our DFT code projects the states on free atoms' orbitals, made orthogonal by Löwdin's method, and our own script averages over energy, so counts and shares are approximate.", "A shell's centre is the mean energy of the middle 80% of its filled states, over all its element's atoms, and its marks are the means around their 10% and 90% points. Its count includes its share of the bonds, so a formally empty shell has one too.", "Energies are from the Fermi level, and states are counted down to −17 eV. A shell may have gaps between its marks, so its centre is a mean and needn't be a level. Weight in a distant band can pull a mark far out, and the centre too.", "Densities of states are of both spins, and are converged to about 5%, except beside narrow peaks and in dips. Those at the Fermi level are averaged over about 0.1 eV, so beside a steep edge they take in its tail.", "The rest of the states lies in shells that aren't named, such as most elements' outer s, or in no orbital, as between the atoms. Most metals' empty p shells aren't projected on, so their neighbours' counts and shares take in part of that weight.", "The empty d shell of Ba is projected on for the shares, and not for the counts.", "The d shell of Ba is wide enough to take in part of the neighbours' states, so its weight at the Fermi level can be too high.", "These states are calculated without spin–orbit coupling, which would split Ba 5p and Sn 5p.", "The remaining notes are on the crystal's structure and ground state.", "r²SCAN puts grey tin, the reference for Sn, about 0.1 eV per atom too far below white tin, the metal (against the real difference in Mehl et al., arXiv:2010.07168). So a metal's formation energy can be about 0.1 eV too high for each Sn atom, as our fit to measured intermetallics also finds, with a wide scatter. That changes its energy above the hull only where elemental Sn is a competing phase."], "values": {"filled_shells": {"Ba 5p": {"electrons_per_atom": 6.0, "centre_eV": -14.54, "lower_mark_eV": -14.6, "upper_mark_eV": -14.5}, "Sn 5s": {"electrons_per_atom": 1.5, "centre_eV": -7.34, "lower_mark_eV": -9.9, "upper_mark_eV": -2.7}, "Sn 5p": {"electrons_per_atom": 2.8, "centre_eV": -2.99, "lower_mark_eV": -7.9, "upper_mark_eV": -0.7}}, "states_at_the_fermi_level_per_eV_per_atom": 0.43, "mean_states_per_eV_per_atom_in_ranges_from_the_fermi_level": {"−1.5 to 0 eV": 0.44, "−0.3 to 0 eV": 0.45, "0 to 0.3 eV": 0.43, "0 to 1.5 eV": 0.56}, "shares_at_the_fermi_level_percent": {"Sn 5p": 59, "Sn 5s": 18, "Ba 5d": 16, "the rest": 7}, "states_at_the_fermi_level_per_eV_per_atom_of_its_element": {"Ba 5d": 0.34, "Sn 5s": 0.095, "Sn 5p": 0.32}}, "structure": {"cell": {"a": 5.615, "c": 10.337}, "sites": [["Ba", "2a", 0, 0, 0], ["Sn", "4d", 0, 0.5, 0.25], ["Sn", "4e", 0, 0, 0.3581]], "relaxed_in": "r²SCAN", "starting_structure": "a calculated one from the Alexandria database"}, "ground_state": {"method": "r²SCAN", "program": "our DFT code", "energy_above_hull_meV_per_atom": 91, "magnetic_order": "none"}, "notes_on_the_results": {"notes": ["Within 1.5 eV of the Fermi level the density of states, per eV and atom and averaged over about 0.1 eV, is highest (0.68) at the upper end of that range. Within 1.5 eV of the Fermi level it is lowest (0.38) at −1.15 eV."]}, "run_times": {"this_property": ["Our DFT code, r²SCAN single point with density of states, 2 runs (5 atoms, 7×7×7 k-mesh, 13×13×13 k-mesh for the density of states): 39 to 60 s each on 4 vCPUs (Intel Xeon).", "Of these, the runs added for the analysis of the shells (methods run: r²SCAN) used 2.6 vCPU-minutes.", "Of these, the runs added for the analysis of the Fermi level (methods run: r²SCAN) used 4.0 vCPU-minutes.", "A calculation may also rest on runs that weren't added for it."]}}